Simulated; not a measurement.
{"formula": "MnRh2S4", "space_group": "Fd-3m", "property": "surface energy and band edges", "of": {"face": "(1 0 0)", "terminations": ["half a plane of Mn, with 2 S at 1.12 Å beneath it as cut", "half a plane of Mn, with 2 S at 1.12 Å beneath it as cut"]}, "method": {"name": "r²SCAN on a slab, with HSE06 for the band edges that are marked so", "program": "dft"}, "notes": ["The cut leaves half of one plane on each side, and a face that ends in a whole plane can have very different values.", "The cut breaks 8.0 Rh–S (2.38 Å) and 4.0 Mn–S (2.40 Å) bonds per nm², for the two new faces together.", "The slab's two sides end in the same planes, but their atoms may lie differently, so its energy and stress are their means, and any pair of numbers has one for each.", "The slab is bare and stoichiometric. A learned potential (PET-OMat) chose its cut and starting positions, from which r²SCAN relaxed it, with its middle held.", "The remaining notes are on the crystal's structure and ground state.", "r²SCAN can choose the wrong magnetic order, or give one to a crystal that really has none."], "caution": "Some of these results are doubtful; see the notes after them.", "structure": {"origin_choice": 2, "cell": {"a": 10.012}, "sites": [["Mn", "8a", 0.125, 0.125, 0.125], ["Rh", "16d", 0.5, 0.5, 0.5], ["S", "32e", 0.2631, 0.2631, 0.2631]], "relaxed_in": "r²SCAN", "starting_structure": "a calculated one from the Alexandria database", "slab": {"atoms": 112, "thickness_A": 20.0, "surface_cell": {"a": 7.08, "b": 14.16, "gamma": 90.0}}}, "values": {"mean_surface_energy_J_per_m2": null, "ionisation_energy_eV": null, "electron_affinity_eV": null}, "ground_state": {"method": "r²SCAN", "program": "dft", "energy_above_hull_meV_per_atom": 0, "magnetic_order": "antiferromagnetic"}, "notes_on_the_results": {"notes": ["The slab, or the cell that it's set against, may not have kept the crystal's state of spins and orbitals, since the slab has under a quarter of that cell's gap. So its figures are unreliable, and none is given as a value.", "The remaining notes are on the crystal's structure and ground state.", "Without a U, the gap in r²SCAN of a compound with moments on an open d shell can be several times too narrow."], "on_the_method": {"known_error": "None applies, since it gives no value."}}, "run_times": {"this_property": ["The learned potential PET-OMat, first guess at the structure, which DFT may not use (14 atoms): 14 s on 4 vCPUs (AMD EPYC).", "The learned potential PET-OMat, screening and relaxations of candidate slabs, 3 runs (at most 96 atoms): from 1.7 min (1 face) to 5.6 min (7 faces) on 16 vCPUs (AMD EPYC), summing to 9.7 min.", "r²SCAN single point, 24 runs (spin-polarised): from 23 s (28 atoms, 56 k-points) to 8.8 min (112 atoms, 32 k-points, cell with vacuum) on 16 vCPUs (AMD EPYC), summing to 71 min.", "r²SCAN single point, 4 runs (spin-polarised): from 30 s (14 atoms, 112 k-points) to 70 s (14 atoms, 120 k-points) on 4 vCPUs (AMD EPYC), summing to 3.1 min.", "r²SCAN relaxation in a fixed cell, 12 runs (spin-polarised, cell with vacuum): from 33 s (28 atoms, 36 k-points, 3 steps) to 8.6 min (84 atoms, 18 k-points, 6 steps) on 16 vCPUs (AMD EPYC), summing to 43 min.", "r²SCAN single point with band energies, 4 runs (spin-polarised, cell with vacuum): from 80 s (42 atoms, 64 k-points, bands at 7 k-points) to 14 min (112 atoms, 32 k-points, bands at 14 k-points) on 16 vCPUs (AMD EPYC), summing to 34 min.", "r²SCAN single point with band energies, 2 runs (14 atoms, bands at 1 k-point, spin-polarised): 10 s (4×4×4 k-mesh) and 13 s (3×3×3 k-mesh) on 4 vCPUs (AMD EPYC).", "HSE06 single point with band energies (14 atoms, 3×3×3 k-mesh, bands at 2 k-points, spin-polarised): 26 s on 16 vCPUs (AMD EPYC).", "HSE06 single point, 4 runs (spin-polarised, cell with vacuum): from 7.4 min (42 atoms, 6 k-points) to 21 min (84 atoms, 6 k-points) on 16 vCPUs (AMD EPYC), summing to 48 min.", "Together these used 55 vCPU-hours.", "These runs were for 5 cuts of its faces together."]}}